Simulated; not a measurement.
{"formula": "Na2FeSnF6", "space_group": "P1", "property": "magnetic ground state among collinear orders", "method": {"name": "r²SCAN+U (U = 2.5 eV on Fe)", "program": "dft", "known_error": "On oxides and halides with a U in our tests, it told rightly whether a magnet has a net moment or is an antiferromagnet in 158 of 184, missed measured ordered moments by 0.3 μB on average, and gave an order to 10 of 11 that really have none. Its competing phases and elements may have used any of our builds. Put on one zero, their energies agreed within 0.13 meV per atom in nine of ten, but about one magnetic run in fifty ended in another state."}, "notes": ["The moments are spins alone, and a site's is that within a sphere whose radius is about 0.4 of its atom's shortest bond.", "A label such as F4 counts that element's sites, in the structure's order.", "The values with spin–orbit coupling rest on a further run, with no atom moved and the spins started along c. All the others leave it out.", "In our tests on five chlorides and bromides, the gap in r²SCAN with a U was up to 1.5 eV too narrow. We have tested no fluoride, whose gap may be several eV too narrow.", "With a U, an order of the d orbitals can distort a crystal far more than it really does."], "caution": "Some of these results are doubtful; see the notes after them.", "values": {"magnetic_order": "ferromagnetic", "kind_of_order_is_decided_in_this_method": false, "net_moment_μB_per_formula_unit": 4.0, "magnetisation_T": 0.33, "site_moments_μB": {"Fe": 3.47, "F4": 0.04, "F1": 0.04}, "with_spin_orbit": {"sizes_of_spin_moments_μB": {"Fe": 3.46}, "net_spin_moment_μB_per_formula_unit": 4.0}, "without_it_on_the_same_k_points": {"sizes_of_spin_moments_μB": {"Fe": 3.47}, "net_spin_moment_μB_per_formula_unit": 4.0}, "list_of_orders": [{"order": "spins opposed in half of the Fe–Fe pairs at 5.78 Å, none at 5.85 Å and none at 5.88 Å", "energy_meV_per_magnetic_atom": -0.1}, {"order": "spins opposed in half of the Fe–Fe pairs at 5.78 Å, none at 5.85 Å and all at 5.88 Å", "energy_meV_per_magnetic_atom": -0.1}, {"order": "spins opposed in all of the Fe–Fe pairs at 5.78 Å, all at 5.85 Å and none at 5.88 Å", "energy_meV_per_magnetic_atom": -0.1}, {"order": "parallel spins", "energy_meV_per_magnetic_atom": 0}]}, "structure": {"cell": {"a": 5.779, "b": 5.784, "c": 5.852, "alpha": 60.68, "beta": 61.03, "gamma": 60.22}, "sites": [["Na", "1a", 0, 0, 0], ["Na", "1a", 0.4935, 0.4889, 0.5208], ["Fe", "1a", 0.7873, 0.7859, 0.6427], ["Sn", "1a", 0.2754, 0.2688, 0.1848], ["F", "1a", 0.0482, 0.6684, 0.8486], ["F", "1a", 0.1685, 0.6165, 0.3487], ["F", "1a", 0.4185, 0.0628, 0.8529], ["F", "1a", 0.6241, 0.8525, 0.3672], ["F", "1a", 0.6508, 0.4174, 0.86], ["F", "1a", 0.8549, 0.1653, 0.3514]], "relaxed_in": "r²SCAN+U (U = 2.5 eV on Fe)", "starting_structure": "a calculated one from the Alexandria database"}, "ground_state": {"method": "r²SCAN+U", "program": "dft", "energy_above_hull_meV_per_atom": 86}, "notes_on_the_results": {"notes": ["By their coarse meshes of k-points, the list's energies can be several meV off.", "The lowest orders that were compared lie within 1 meV per magnetic atom of each other, so in this method the crystal would order only below about 10 K, if at all, unless other pairs of spins couple more strongly.", "The crystal's relaxation began in space group R3 with 10 atoms in the primitive cell, and didn't keep that symmetry.", "The magnetic order is undecided, since the lowest states are too close to rank with confidence. One of them has opposed spins and no net moment, and the values are for another.", "No state is clearly lower than this one, of those found from nine collinear starts. The list's distances and energies, per Fe, are from rougher runs with fewer k-points, on the structure relaxed from parallel spins. With the full k-points, and relaxed only where that promised a gain, the best other state lies 0.1 meV per Fe lower. That is so slight that parallel spins are shown by convention. The gap depends on the order: in r²SCAN+U and on the same k-points, another state, with opposed spins and no net moment, has a gap that is 0.09 eV wider. The list leaves out further states, from 0.0 up.", "The electrons with a U may settle in several states, and this is the lowest that a search found in this cell. The orbitals with a U have less symmetry than the starting structure, and the atoms were free to follow. A run that starts from free atoms' orbitals, with high parallel spins, ends instead in a metal. That lies 84 meV per atom above the lowest state that a search of the orbitals finds, with both on a starting guess that a learned potential had relaxed and DFT hadn't."]}}